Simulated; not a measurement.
{"formula": "Ca2AgO3", "space_group": "C2/m", "property": "refractive index and optical absorption", "method": {"name": "r²SCAN by independent particles, moved to HSE06's gap, without excitons, local fields, phonons or spin–orbit coupling", "program": "dft", "known_error": "We have no test on magnets, and in our tests on 54 other crystals with direct gaps over 1.2 eV, it missed the refractive index measured below the gap by 3% on average."}, "notes": ["The onsets share the error of HSE06's gap. We have no test on such magnets, and in our tests on 44 magnetic insulators of 3d metals HSE06 missed the measured gap by 0.7 eV on average.", "The remaining notes are on the crystal's structure and ground state.", "r²SCAN can choose the wrong magnetic order, or give one to a crystal that really has none."], "caution": "Some of these results are doubtful; see the notes after them.", "structure": {"cell": {"a": 10.363, "b": 4.633, "c": 3.444, "beta": 102.18}, "sites": [["Ag", "2a", 0, 0, 0], ["Ca", "4i", 0.3346, 0, 0.3451], ["O", "2b", 0, 0.5, 0], ["O", "4i", 0.1743, 0, 0.746]], "relaxed_in": "r²SCAN", "starting_structure": "a calculated one from the Alexandria database"}, "values": {"refractive_index_at_long_wavelengths": 3.33, "electronic_permittivity": 13.9, "refractive_index_at_589_nm": 1.75, "refractive_index_at_589_nm_by_polarisation": {"along b": 0.74, "at 34° from c": 1.96, "at 22° from a": 2.56}, "birefringence_at_long_wavelengths": 3.802, "birefringence_at_589_nm": 1.815, "abbe_number": null, "onset_of_direct_absorption_at_1_per_μm_eV": 1.53, "onset_above_band_gap_eV": 0.14, "onset_of_direct_absorption_at_10_per_μm_eV": 1.53, "direct_absorption_at_589_nm_per_μm": null, "efficiency_of_an_ideal_solar_cell_0.5_μm_thick_by_direct_absorption_percent": 28.1}, "ground_state": {"method": "r²SCAN", "program": "dft", "energy_above_hull_meV_per_atom": 39, "magnetic_order": "antiferromagnetic"}, "notes_on_the_results": {"notes": ["Every transition is moved up by 1.16 eV, which makes the least direct gap 1.53 eV, as in HSE06. The band gap in HSE06 is 1.39 eV, and without phonons nothing is absorbed between the two.", "The transition across r²SCAN's least direct gap is allowed: its Kane energy 2|p|²/m is 1.00 eV, as a mean over polarisations.", "Up to 9 eV, the mean ε₂, smoothed, has peaks of 75 at 1.6 eV, 2.5 at 3.3 eV, 3.0 at 4.5 eV and 4.3 at 8.1 eV.", "Light of 589 nm lies above the direct gap, so the index there is the real part of a complex one, which we haven't tested and which can change fast with the wavelength. The mean index doesn't rise from 656 nm to 486, where it is 1.84 and 1.79, so it has no Abbe number.", "The mean indices, the absorption, its onsets and the efficiency are from n and k averaged over the three principal polarisations, whose permittivities are the eigenvalues of the complex tensor. The electronic permittivity is the mean of those eigenvalues in the static limit, and so needn't be the mean index squared. At 589 nm the three polarisations have indices of 0.74, 1.96 and 2.56, and coefficients 4πk/λ of 117, 0.27 and 0.35 per μm. Where the polarisations differ much, a real film or powder can be far from their mean, depending on its grains' size and orientation. For the first polarisation, ε₁ is negative, and a flat face would reflect 91% of the light, so the coefficient says how fast light dies away inside the crystal, and not how much of a beam is absorbed. No mean absorption is given at that wavelength, since at least one polarisation both absorbs and has a negative ε₁, with a reflectance of over 90%, so its coefficient is no fair measure of its absorption. Strong transitions at lower photon energies push at least one polarisation's ε₁ near or below zero there. Local fields and those transitions' lifetimes would move and weaken that resonance, so the values at this wavelength are only rough.", "Sunlight (AM1.5G) offers 33.2 mA/cm² above the band gap of 1.39 eV, of which a film 500 nm thick on a mirror, with no reflection at its front, absorbs 28.0 by direct transitions. With only the radiative loss of a perfect absorber with that gap, a film's efficiency would be 28.1%. That is as uncertain as the absorption near the edge.", "Part of the solar current comes from photon energies at which a polarisation has a negative ε₁, and a flat face would reflect over 90% of its light. Leaving those k out would lower the efficiency from 28.1 to 19.2%.", "The shift exceeds the gap that it corrects, so the strength of the absorption near the edge is uncertain. Where that absorption is strong, the index is uncertain too, even at long wavelengths. In a magnet one shift for all transitions is crude, and those within an ion's own shell, which colour many such crystals, are missing.", "The remaining notes are on the crystal's structure and ground state.", "Learned potentials relaxed some other structures of this formula and put them higher, and DFT didn't calculate them, so one may still be lower.", "In r²SCAN, a gap as narrow as this crystal's is often half the real one, or less."]}, "run_times": {"this_property": ["HSE06 single point with band energies (12 atoms, 48 k-points, bands at 11 k-points, spin-polarised): 37 s on 16 vCPUs (AMD EPYC).", "r²SCAN single point with independent-particle optics, 2 runs (12 atoms, 576 k-points, spin-polarised): 77 s (1 k-point for the optics, 35 empty bands) and 72 min (56 empty bands) on 16 vCPUs (AMD EPYC).", "Together these used 20 vCPU-hours."]}}